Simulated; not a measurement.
{"fragment": "CH2CHCCH", "formula": "C4H4", "face": "Mo(321)", "about": "Part of a network of reactions for the thermal atomic layer deposition of Mo on itself. The slab was cut from the crystal at rev-vdW-DF2's lattice (a = 3.149 Å), and is 8.2 Å thick, with its lowest 45% of atoms held. It has narrow (110) terraces, between close-packed steps. In rev-vdW-DF2's tests of this slab with Cl, CO and an adatom, a finer k-mesh than the energies' moved an energy of adsorption by up to 0.02 eV (0.9%), a wider cell (where the site was the same) by 0.010 eV (0.5%), and more held layers by 0.007 eV (0.4%), where the percentages are of those energies' mean size.", "method": "Plane-wave PAW DFT. rev-vdW-DF2 made the structures and vibrations, from starts that learned potentials proposed, and r²SCAN+rVV10, optB88-vdW and RPBE are single points on those structures. optB88-vdW is close kin to rev-vdW-DF2, so their agreement shows little, and RPBE has no dispersion, so it binds large fragments too weakly. A star marks what is adsorbed. Each fragment is alone in its cell on a clean face, where a film that grows is crowded and rough. Energies are electronic, with no zero-point energy unless they say so. The slab is Mo66, with its lowest 30 atoms held, in a cell of 1.11 nm² by 25 Å, with a dipole correction. Its k-mesh is 2×2 shifted for structures and 3×3 for energies, which are extrapolated from a Gaussian smearing of 0.2 eV. Each energy had a search for lower electronic states. rev-vdW-DF2's also tested for a magnet, and the other methods have spin only where it found one. Free molecules and solids were relaxed in rev-vdW-DF2 too, in cells and meshes of their own, and each method has one cutoff for them and the slab. Atoms count as bonded within 1.22 times the sum of their covalent radii plus 0.1 Å, and hollows of different stacking aren't told apart. Wavenumbers are with the slab held still, so by the reduced mass the stretch of a bond to one of its atoms is too low, by up to about half where that atom is much the lighter.", "search": "The learned potential PET-MAD relaxed 112 starts, which were made by docking it at random sites. It then tried 64 changes to the lowest. Another learned potential relaxed 144 more starts. DFT relaxed 4 of the proposed structures.", "known_errors": ["Against 9 binding energies of H, O and small molecules on Ru, Rh and Ir, derived from measurements, the mean absolute error was 0.33 eV (29% of the mean size) in rev-vdW-DF2, 0.49 (43%) in r²SCAN+rVV10, 0.33 (29%) in optB88-vdW and 0.29 (25%) in RPBE. In rev-vdW-DF2, all of them were too strong. RPBE's error is mostly that of NH₃ and two alkanes, which it binds too weakly or not at all. In rev-vdW-DF2, 7 differences between them of over 0.2 eV (0.61 on average) were 25% off, and 100% had the right sign. So rev-vdW-DF2 missed our pass mark (0.2 eV and 25%, with differences under 50% off and 85% right in sign). Trends between faces are barely tested. No measured case had a halogen, a precursor or a large ligand, or was on Mo or a compound.", "A random 75 early fragments were searched again, about three times as hard and from another seed. In rev-vdW-DF2 that found a state over 0.1 eV lower (3% of a mean formation energy) in 6 of them, by at most 0.8 eV. The larger ones among them had had about 50 to 65 starts on PET-MAD, where later ones have 112."], "first_starts_that_became_something_else_on_PET-MAD": {"CH2CHCC* + H*": 1}, "adsorption_energy_eV": {"reaction": "CH2CHCCH(g) → CH2CHCCH*", "rev-vdW-DF2": -5.03, "r²SCAN+rVV10": -5.46, "optB88-vdW": -4.76, "RPBE": -3.68, "range": "1.78 eV, 38% of their mean size (0.70 eV without RPBE)", "signs": "agree"}, "formation_energy_eV": {"reaction": "4 CH4(g) → CH2CHCCH* + 6 H2(g)", "rev-vdW-DF2": 1.87, "r²SCAN+rVV10": 2.17, "optB88-vdW": 2.04, "RPBE": 3.44, "range": "1.57 eV, 66% of their mean size (0.30 eV without RPBE)", "signs": "agree"}, "desorption": {"about": "Whole, by detailed balance with an ideal gas, assuming that every collision sticks with no barrier, on 15 sites a nm². It may react sooner. The adsorbate's atoms vibrate harmonically on a rigid slab, with imaginary modes and those under 50 cm⁻¹ raised to that, which understates the entropy of what is loosely bound.", "°C": [200, 300, 400], "rev-vdW-DF2_zero_point_change_on_adsorbing_eV": -0.0, "free_energy_of_adsorption_at_10_Pa_eV": {"rev-vdW-DF2": [-3.6, -3.29, -2.98], "r²SCAN+rVV10": [-4.03, -3.72, -3.41], "optB88-vdW": [-3.32, -3.01, -2.71], "RPBE": [-2.24, -1.93, -1.63]}, "log10_rate_constant_per_s": {"rev-vdW-DF2": [-34.3, -24.9, -18.4], "r²SCAN+rVV10": [-38.8, -28.7, -21.6], "optB88-vdW": [-31.3, -22.5, -16.3], "RPBE": [-19.8, -13.0, -8.2], "range": [19.0, 15.7, 13.4], "range_without_RPBE": [7.5, 6.2, 5.3]}}, "in_rev-vdW-DF2": {"bonded": "C to 3 Mo; C to 4 Mo; C to 1 Mo; C to 2 Mo; H to 1 Mo", "bonds_to_the_slab_Å": {"C1–Mo(s)": [2.17, 2.23, 2.28], "C3–Mo(s)": [2.31, 2.31, 2.42, 2.55], "C4–Mo(s)": [2.24], "C6–Mo(s)": [2.31, 2.33], "H7–Mo(s)": [2.12]}, "own_bonds_Å": {"C1–H2": 1.11, "C1–C3": 1.46, "C3–C4": 1.44, "C4–H5": 1.1, "C4–C6": 1.46, "C6–H7": 1.14, "C6–H8": 1.1}, "bader_charge_e": -1.63, "bader_charges_e": {"C1": -0.69, "H2": 0.04, "C3": -0.5, "C4": -0.17, "H5": 0.03, "C6": -0.38, "H7": -0.0, "H8": 0.03}, "work_function_eV": {"clean": 4.45, "with_it": 4.16}, "d_band_centre_of_the_bonded_atoms_when_clean_eV": -0.2, "largest_move_of_a_slab_atom_Å": 0.09, "wavenumbers_cm-1": "186 226 318 324 355 384 431 480 568 680 725 748 883 995 1021 1074 1117 1195 1322 1342 2535 2889 3000 3017", "poses_and_their_eV_above_it_on_the_structures_mesh": [["C to 3 Mo; C to 4 Mo; C to 1 Mo; C to 2 Mo; H to 1 Mo", 0.0], ["C to 3 Mo; C to 4 Mo; C to 1 Mo; C to 2 Mo; H to 1 Mo", 0.35], ["C to 3 Mo (×2); C to 2 Mo (×2); H to 1 Mo", 0.45], ["C to 3 Mo (×2); C to 1 Mo; C to 2 Mo", 0.47]], "structure_Å": "C1 0.00 0.00 0.49; H2 -0.33 0.41 1.46; C3 0.39 -1.40 0.50; C4 0.12 -2.21 1.66; H5 -0.39 -1.75 2.51; C6 0.51 -3.61 1.76; H7 1.62 -3.79 1.53; H8 0.23 -4.09 2.70; Mo(s) -1.08 -0.62 -1.43; Mo(s) -0.06 1.82 -0.70; Mo(s) 1.91 -0.11 -0.67; Mo(s) 0.97 -2.49 -1.45; Mo(s) -1.05 -3.29 0.08; Mo(s) 0.94 -5.15 0.06"}, "run_times": ["a search for a fragment's poses with the learned potential PET-MAD (74 atoms): 429 s on 16 vCPUs (Intel Xeon).", "relaxations with a learned potential, and not DFT (74 atoms): 26 s on one shared H100.", "rev-vdW-DF2 relaxation of a slab, 5 runs (66 to 74 atoms): 29 to 200 s each on 16 vCPUs (AMD EPYC, Intel Xeon).", "rev-vdW-DF2 single point on a slab, with a search for lower electronic states, 3 runs (66 to 74 atoms): 16 to 598 s each on 16 vCPUs (AMD EPYC).", "r²SCAN+rVV10 single point on a slab, with a search for lower electronic states, 2 runs (66 to 74 atoms): 117 to 132 s each on 16 vCPUs (AMD EPYC).", "optB88-vdW single point on a slab, with a search for lower electronic states, 2 runs (66 to 74 atoms): 36 to 56 s each on 16 vCPUs (AMD EPYC).", "RPBE single point on a slab, with a search for lower electronic states, 2 runs (66 to 74 atoms): 34 to 78 s each on 16 vCPUs (AMD EPYC, Intel Xeon).", "rev-vdW-DF2 force constants of an adsorbate by finite differences in the DFT code, 2 runs (74 atoms): 429 to 1,294 s each on 16 vCPUs (AMD EPYC, Intel Xeon)."]}